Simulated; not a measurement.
{"formula": "SnSiF6", "space_group": "C2/c", "property": "lattice thermal conductivity", "of": {"temperature_K": 600}, "method": {"name": "the phonons' Boltzmann equation with three-phonon, four-phonon and isotope scattering, and wave-like tunnelling between branches, on forces from r²SCAN", "program": "The DFT code, phono3py 4.13 and FourPhonon 1.3, with our own scripts for the force constants", "known_error": "In our tests near 300 K, some in PBEsol, crystals that were too anharmonic for this method or had imaginary modes came out at 0.3 to 4 times the measured value."}, "notes": ["The crystal is taken as perfectly ordered, and any mixing of its elements on one kind of site, as in a solid solution, would usually lower the conductivity, and greatly if their masses differ widely.", "An element's sites are numbered in the order in which the structure lists them.", "Wavevectors q are in the reciprocal axes of the conventional cell.", "The values leave out spin–orbit coupling.", "The remaining notes are on the crystal's structure and ground state.", "The gap of a halide in r²SCAN is typically 25 to 35% too narrow, by our tests."], "caution": "Some of these results are doubtful; see the notes after them.", "structure": {"cell": {"a": 9.285, "b": 4.861, "c": 9.304, "beta": 103.39}, "sites": [["Sn", "4e", 0, 0.2367, 0.25], ["Si", "4c", 0.25, 0.25, 0], ["F", "8f", 0.0942, 0.3955, 0.8871], ["F", "8f", 0.1519, 0.0294, 0.5157], ["F", "8f", 0.2027, 0.3888, 0.1506]], "relaxed_in": "r²SCAN", "starting_structure": "a guess, made by putting other elements into another crystal's structure, and relaxing or resizing it with learned potentials"}, "values": {"conductivity_W_per_m_K": null}, "ground_state": {"method": "r²SCAN", "program": "dft", "energy_above_hull_meV_per_atom": 0, "magnetic_order": "none"}, "notes_on_the_results": {"notes": ["The conductivity isn't settled, since at 600 K the calculated widths of its phonons are on average 12.0% of their frequencies, and we trust this perturbation theory only up to 8%. Without four-phonon scattering, whose calculated rates are unsure once they are so high, the mean width would be 5.5%. The fitted force constants give no imaginary phonon.", "The solution itself came to 0.83 W/(m K), as a mean over directions. That and the figures below may be far off, and count as no values. In our tests, crystals that were too anharmonic mostly came out at 0.4 to 0.9 times their measured conductivities, but CuI at 4 times. The force constants were fitted to the forces in 86 randomly displaced supercells, with Born charges found by perturbation theory with r²SCAN.", "By direction, the solution came to 0.92 W/(m K) along a, 0.69 along b and 0.87 along c.", "The heat capacity is 3.02 MJ/(m³ K). In displacements as large as classical thermal motion's, the cubic forces are 21% of the harmonic ones. The strongest bonds set that figure, which says little of a loosely held atom. Over all the modes, most of which carry little heat, the phonons' widths are on average 12.0% of their frequencies, and would be 5.5% without four-phonon scattering. Four-phonon collisions make 41% of the scattering of those that carry the heat.", "Half of the heat is carried by phonons below 52 cm⁻¹, and nine tenths below 645, in a spectrum that reaches 848 and whose widest gap runs from 517 to 584. Half is carried by free paths of over 1.1 nm, in modes that hold 1.8% of the heat capacity. Half is carried by phonons that are faster than 1.9 km/s, and half by those that live longer than 0.70 ps. These medians follow whichever modes still carry the heat, so more scattering can raise them.", "By frequency, in steps of 100 cm⁻¹ from zero, the shares of the heat are 63, 10, 3, 1, 7, 1, 7 and 5%, with 2% above 800. By branch, counted from the lowest at each wavevector, the first 6 carry 20, 18, 14, 4, 3 and 1%, and the other 42 together 40%.", "These are the 8 modes with the largest shares of the heat on this mesh of 450 wavevectors, each with its number of equivalent wavevectors, its frequency, speed and lifetime, and their joint share: branch 3 at q = (1/5, 0, 0), ×2, 28 cm⁻¹, 3.7 km/s, 4.8 ps, 3.3%; branch 2 at q = (1/5, 1/9, 0), ×4, 28 cm⁻¹, 3.0 km/s, 2.6 ps, 2.1%; branch 2 at q = (0, 1/9, 1/5), ×4, 23 cm⁻¹, 2.7 km/s, 3.0 ps, 2.0%; branch 2 at q = (1/5, 0, −1/5), ×2, 21 cm⁻¹, 2.2 km/s, 8.0 ps, 1.9%; branch 3 at q = (0, 0, 1/5), ×2, 26 cm⁻¹, 3.6 km/s, 2.9 ps, 1.9%; branch 1 at q = (0, 0, 1/5), ×2, 19 cm⁻¹, 3.1 km/s, 3.8 ps, 1.8%; branch 2 at q = (0, 0, 1/5), ×2, 21 cm⁻¹, 3.0 km/s, 3.7 ps, 1.6%; branch 3 at q = (0, 1/9, 0), ×2, 25 cm⁻¹, 3.2 km/s, 2.7 ps, 1.5%. The modes nearest Γ also stand for the longer waves that the mesh misses, so their shares, and those of the lowest frequencies, depend on the mesh. The four-phonon rates are sampled at random, so the lifetime and share of a mode that is scattered mostly that way can be far off.", "It would be 35% higher without four-phonon scattering, the same with one isotope of each element, and the same by relaxation times, which treat every collision as resisting the flow. Tunnelling between modes gives 61% of it, or 0.50 W/(m K), which is left out of the shares of the heat above. Our own correction for the longest sound waves, which phono3py's mesh samples poorly, gives 5% of the conductivity. In grains of 100 nm, whose walls scatter every phonon, it is 0.81 W/(m K), or 98% as much. That includes 0.50 W/(m K) of tunnelling, which was calculated again with the walls' scattering added to the modes' widths. Of the heat in those grains, tunnelling aside, half is carried below 56 cm⁻¹ and nine tenths below 650, and the lowest three branches carry 50%. With tunnelling, the conductivity within such a grain is 0.90 W/(m K) along a, 0.68 along b and 0.85 along c. Tunnelling isn't calculated again for the mean values without four-phonon scattering and with one isotope of each element, but is held at 0.50 W/(m K).", "By the fitted force constants, the lowest optical mode at Γ is 49 cm⁻¹, with 57% of its kinetic energy on Sn and 43% on F (20% on F3 and 13% on F2); and the lowest mode of the waves that double the cell, at q = (0, 0, 1/2), is 40 cm⁻¹, with 58% of its kinetic energy on Sn and 36% on F (14% on F3 and 13% on F2). A mode can be low because its atoms are heavy, so these shares needn't show which atom is held most loosely.", "At 600 K its phonons are strongly damped. Heat then also shifts their frequencies, which is left out, and can change the value by a third or more.", "A separate calculation of its harmonic spectrum, by frozen waves, found no imaginary mode at its own wavevectors."]}, "run_times": {"this_property": ["Drawing of randomly displaced supercells: 2 s on 4 vCPUs (Intel Xeon).", "r²SCAN single point, 72 runs: from 7 s (80 atoms, 4 k-points) to 18 s (80 atoms, 8 k-points) on 16 vCPUs (AMD EPYC), summing to 12 min.", "r²SCAN single point, 18 runs: from 14 s (48 atoms, 6 k-points) to 21 s (80 atoms, 3 k-points) on 4 vCPUs (AMD EPYC), summing to 5.4 min.", "r²SCAN DFPT permittivity and Born charges with their ground state (16 atoms, 50 k-points, further k-points of its own for the field's response): 11 s on 16 vCPUs (AMD EPYC).", "phono3py and FourPhonon, phonon Boltzmann transport with three-phonon scattering and randomly sampled four-phonon processes, after a fit of force constants to given forces (16 atoms, 450 three-phonon q-points): 7.4 min on 16 vCPUs (Intel Xeon).", "Together these used 5.7 vCPU-hours."]}}